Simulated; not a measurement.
{"title": "A matched pair for the selective deposition of Ru: Ru(tmm)(CO)₃, with nPrCOOH as the inhibitor, on TiN(100) and on Si₃N₄", "precursor": "Ru(tmm)(CO)₃ [tricarbonyl(trimethylenemethane)ruthenium]", "inhibitor": "nPrCOOH [butanoic acid]", "co-reactant": "H₂ [hydrogen]", "series": ["Selective deposition: Ru(tmm)(CO)₃ [tricarbonyl(trimethylenemethane)ruthenium], after each inhibitor, on two surfaces. The first is bare TiN(100), and the second is amorphous Si₃N₄ with 4.3 NH₂ and 4.3 NH per nm²"], "method": "Plane-wave PAW DFT, on periodic slabs. Learned potentials quenched any glass and proposed the poses and paths, and r²SCAN+rVV10 refined the lowest, so it gives the structures, bond lengths and charges. The other functionals' energies are single points on those structures, with hybrids only where the slab has a gap. A lower pose or path may exist, and only a few sorts of first reaction were searched. On a layer those were up to three sorts at what is left of the surface, and one attack on the inhibitor.", "known_errors": "Such calculations failed our test of whether they predict a measured selectivity. A kinetic rule, which we fixed beforehand, turned their energies into a call of growth on one surface, on the other, or with no selectivity. It was right for 22 of 50 published cases (44%), where always saying “no selectivity” is right for 25. Of the 25 selective cases it got 6 and had 3 backwards, and it called 9 of the other 25 selective. Where all the functionals agreed it was right for 19 of 38. On 24 further cases it got 11, as does that same guess. This tests the slabs, the energies and that rule together, and says nothing of any one energy's accuracy. The simpler comparisons of rates that are given here weren't tested themselves, and neither they nor the methods' agreement should be read as a forecast of whether or where a film grows. Each surface is one small, ideal patch, which is taken to stay as it is. A rate is that of the most reactive site that was found, however scarce, so a face with few such sites can seem as reactive as one with many. Steps, grain boundaries, dirt, later reactions, the precursor's decomposition in the gas and the growth of nuclei are left out, so a ratio of first steps' rates isn't a film's selectivity. This method's transition states missed our check against measurements: r²SCAN+rVV10 put 18 of 19, mostly of small molecules on silicon and metals, lower against the gas than experiments do, and was off by 0.38 eV on average (76% of their mean size, or 3.7 decades in a rate at 250 °C), and rev-vdW-DF2 by 0.30 eV (59%). A second check judged r²SCAN+rVV10's mean errors by pass marks that we fixed beforehand. Its measurements are mostly of small molecules, and its desorptions mostly of weakly bound ones, near 200 K. The 55 free-energy barriers to desorption from metals were 22% off, mostly too high, which passes, but is no better than guessing one value for all (rev-vdW-DF2 was 30% off, mostly too low, and misses). Without Au and Ag r²SCAN+rVV10's error is 32%, which would miss. The 31 on bare oxides and graphite were 18% off, which passes (rev-vdW-DF2 was 29% off, and misses). The 20 prefactors of desorption were 1.5 decades off, mostly too high, which only just passes, but is no better than guessing one value for all. The 16 free-energy barriers to a first reaction on metals were 26% off, mostly too low, which misses (rev-vdW-DF2 was 26% off, mostly too low, and misses). The 14 free-energy barriers to a layer's decomposition on metals were 51% off, mostly too high, which misses, and is no better than guessing one value for all (rev-vdW-DF2 was 50% off, and misses). The worst was four times too high, in a perfect layer that left its fragments no free site, and 3 more layers gave no value. The 10 chances that a precursor reacts at a collision were 4.2 decades off, too high in 8, which misses, and is no better than guessing one value for all (rev-vdW-DF2 was 4.0 decades off, too high in 8, and misses). About half of those references are our estimates from the dose that saturates a face, whereas the calculation is for its best site. The 12 chances that H₂ or CH₄ reacts at a collision with a metal were 1.6 decades off, too high in 12, which passes (rev-vdW-DF2 was 1.0 decades off, too high in 10, and passes). The 43 full layers' densities were 27% off, which misses. On metals the outcome was right for 42 of 43 molecules that react on heating, and 18 of 27 that leave whole, which misses. Another 5 of its slowest cases hadn't ended. No rate was checked for a precursor of Mo, Ru or Hf, on a native oxide, or for any precursor on a layer. The Si₃N₄ slab isn't in its lowest form. The values here count from the slab as it was prepared, unless they say otherwise.", "definitions": "Energies are electronic ones, in eV, with no zero-point term. A binding energy, a top and a reaction energy count from the surface and the molecule apart, and are negative where they lie lower. A reaction's top is its highest saddle, or what stands in for one, and its products may lie higher still. Its barrier is that top above the whole molecule's bound state, as it's given. No barrier was searched between that state and the gas or a path's start, so the desorption barrier is taken as the binding's size. A reaction's values are those of the site where its path was followed, and its product may lie lower at another. A table of the fastest reaction's rates takes each method's own fastest at each temperature. But on a layer each reaction's way in from the gas was followed too, and gives the top where it's the harder step. A layer's loss counts from the intact layer, with any co-reactant apart. It's that of one of the better-held molecules, so a weaker one may go sooner, and the last ones later. A method that has no value for it is given r²SCAN+rVV10's in the fates. Those and the uptakes are a freshly dosed layer's, before any co-reactant. A star marks what is bound to the surface, and ·H a molecule or ligand that has taken up a hydrogen.", "rates": {"about": "Rates are by transition-state theory, from each named method's energies on r²SCAN+rVV10's structures, with a value for each temperature. The spread is the range of the methods' logarithms. rev-vdW-DF2 and optB88-vdW are close kin, so their agreement shows little. Gases are ideal, with their translation, rigid rotation, symmetry number and spin. Calculated vibrations are r²SCAN+rVV10's harmonic ones, of the whole molecule and of the surface's light atoms that it engages. A small imaginary one counts as real, and any under 50 cm⁻¹ is raised to that. Estimated vibrations come from a rule of ours, which turns a gas's rigid motions into soft vibrations and is fitted to calculated ones, so their prefactors are only typical ones. On 919 calculated states, most of them outside that fit, it misses the free energy's thermal part by 12% on average (about 13-fold in a rate at 280 °C), and by far more with bulky ligands, so it's shifted to match a like calculated state where there is one. For a bulky precursor that is bonded or reacting on an insulator's layer, that shift instead comes from fits of ours to how tightly its structure is held, made on about 4,000 calculated states. With each face left out in turn, they miss those states' thermal part by 5% on average (about threefold in a rate at 250 °C). They're less sure in the most crowded states, and at a top that is no saddle. On a conductor's layer the same fits are used, and are less sure, since they were made on insulators. They're corrected there by half of their mean miss on the clean face, for that precursor or else for others. Every site is taken to cover 0.2 nm², to match the calculated one, to ignore its neighbours and to trap each molecule that strikes it while it's empty. Desorption follows from that by detailed balance. “At once” marks a constant over kT/h, about 10¹³ s⁻¹, where this theory fails and no spread is given. A reaction's rate is how fast an unreacted site is converted for good, if that were its only reaction. A product can fall back until its by-product leaves, or until a further step uses it up, which is assumed to take a second. Only the time that a site spends unreacted is counted, so a rate can exceed that step's. A layer's group that leaves as a molecule counts as lost only once it's in the gas. An H atom that splits off an arriving molecule on a metal is assumed not to return. The rate includes the wait for a molecule, so it can't exceed the collisions, and methods that all reach that limit may still differ on the barrier. Tunnelling, other conformers and a weakly bound molecule's free gliding are left out, so the spread isn't the whole error. These are single steps on an ideal face, and not rates of growth.", "celsius": [150, 250, 350], "pressures_Pa": {"precursor": 10, "inhibitor": 100, "co-reactant": 100}}, "surfaces": {"TiN(100)": {"is": "bare TiN(100)", "work_function_eV": {"r²SCAN+rVV10": 2.79}}, "Si₃N₄": {"is": "amorphous Si₃N₄ with 4.3 NH₂ and 4.3 NH per nm²", "note": "This is one patch of 1.2 nm² of one glass, whose sites differ from each other and from other patches'. Its top has tetrahedra that share an edge, which may be unusually reactive.", "slab's_band_edges_from_the_vacuum_eV": {"r²SCAN+rVV10": {"highest_filled": -4.53, "lowest_empty": -0.76}, "HSE06-D3(BJ)": {"highest_filled": -5.15, "lowest_empty": -0.75}}}}, "precursor_on_the_clean_surfaces": {"TiN(100)": {"cell": "1.16 nm², 104 atoms before the gas, 3×3 k-points and 540 eV", "whole_molecule": {"held_by": "2 bonds between its C and the face's Ti and 3 bonds between its O and the face's Ti", "shortest_distances_Å": {"its C to the face's Ti": 2.13, "its O to the face's Ti": 2.13}, "its_most_stretched_bond": "C–O, by 8%", "bader_charge_of_the_bound_molecule_e": -1.15, "binding_energy_eV": {"r²SCAN+rVV10": -1.53, "rev-vdW-DF2": -1.04, "optB88-vdW": -1.26, "spread": "0.49 eV (32%)"}, "vibrations": "calculated", "desorption": {"log10_prefactor_per_second_at_250_C": 19.3, "log10_rate_constant_per_second": {"r²SCAN+rVV10": [1.7, 5.1, 7.4], "rev-vdW-DF2": [7.6, 9.9, 11.4], "optB88-vdW": [5.0, 7.8, 9.6], "spread": [5.9, 4.8, 4.0]}}}, "fastest_reaction_by_r²SCAN+rVV10_at_250_C": {"equation": "Ru(tmm)(CO)₃ → Ru(tmm)(CO)₂* + CO*", "doubts": ["Some of these results are doubtful; see the notes after them."], "sort": "scission of its Ru–CO bond", "lengths_at_its_top_Å": {"Ru–C, parting": 2.74}, "bader_charge_of_the_gas's_atoms_at_its_end_e": -1.15, "reaction_energy_eV": {"r²SCAN+rVV10": -1.75, "rev-vdW-DF2": -1.32, "optB88-vdW": -1.57, "spread": "0.43 eV (25%)"}, "vibrations": "calculated", "log10_prefactor_per_second_at_250_C": 13.1, "notes_on_the_results": {"doubts": ["By r²SCAN+rVV10 at 250 °C its product mostly falls back, so its rate rests on the assumed further step, and would be higher if that is quicker, as when its parts move apart on the metal or one of them desorbs.", "Its reaction energy is that of a lower form of the product, to which no way was calculated."]}}, "other_reactions": [{"equation": "Ru(tmm)(CO)₃ → RuC₇H₆O₃*, with new covalent bonds", "r²SCAN+rVV10": {"reaction_energy_eV": -1.32}, "notes_on_the_results": {"doubts": ["At 250 °C its product mostly falls back."]}}, {"equation": "Ru(tmm)(CO)₃ → C₇H₅O₃Ru* + H*, by C–H scission, with the H going to the face's N", "r²SCAN+rVV10": {"reaction_energy_eV": 0.11}, "notes_on_the_results": {"doubts": ["At 250 °C its product mostly falls back."]}}]}, "Si₃N₄": {"cell": "1.16 nm², 105 atoms before the gas, 1×1 k-points and 540 eV", "whole_molecule": {"held_by": "no bond or hydrogen bond, going by distances", "shortest_distances_Å": {"its H to the face's N": 2.42}, "bader_charge_of_the_bound_molecule_e": -0.03, "binding_energy_eV": {"r²SCAN+rVV10": -0.68, "rev-vdW-DF2": -0.58, "optB88-vdW": -0.78, "HSE06-D3(BJ)": -0.76, "ωB97M-V": -0.72, "spread": "0.20 eV (29%)"}, "vibrations": "calculated", "desorption": {"log10_prefactor_per_second_at_250_C": 17.0, "log10_rate_constant_per_second": {"r²SCAN+rVV10": [10.3, 11.6, 12.4], "rev-vdW-DF2": [11.5, 12.6, "at once"], "optB88-vdW": [9.1, 10.6, 11.7], "HSE06-D3(BJ)": [9.3, 10.8, 11.8], "ωB97M-V": [9.8, 11.2, 12.1], "spread": [2.4, 2.0, null]}}}, "fastest_reaction_by_r²SCAN+rVV10_at_250_C": {"equation": "Ru(tmm)(CO)₃ → Ru(tmm)(CO)₂* + CO", "sort": "loss of its CO to the gas", "lengths_at_its_top_Å": {"Ru–C, parting": 2.59, "Ru–N, forming": 2.79}, "reaction_energy_with_the_by_product_in_the_gas_eV": {"r²SCAN+rVV10": 0.4, "rev-vdW-DF2": 0.5, "optB88-vdW": 0.27, "HSE06-D3(BJ)": 0.17, "ωB97M-V": 0.06, "spread": "0.44 eV (110%)"}, "desorption_barrier_of_the_by_product_eV": {"r²SCAN+rVV10": 0.23, "rev-vdW-DF2": 0.2, "optB88-vdW": 0.27, "HSE06-D3(BJ)": 0.23, "ωB97M-V": 0.22, "spread": "0.07 eV (30%)"}, "vibrations": "calculated", "log10_prefactor_per_second_at_250_C": 13.0}, "other_reactions": [{"equation": "N–H* + Ru(tmm)(CO)₃ → N–Ru(CO)₃(tmm·H)*", "doubts": ["Some of these results are doubtful; see the notes after them."], "r²SCAN+rVV10": {"reaction_energy_eV": -0.41}, "notes_on_the_results": {"doubts": ["At 250 °C its product mostly falls back.", "Its saddle is very loose, or another motion's.", "Its reaction energy is that of a lower form of the product, to which no way was calculated."]}}, {"equation": "Ru(tmm)(CO)₃ → RuC₇H₆O₃(NH₂)*, with what it took from the face in brackets", "r²SCAN+rVV10": {"reaction_energy_eV": -0.61}}]}}, "inhibitor_on_the_clean_surfaces": {"TiN(100)": {"cell": "1.16 nm², 104 atoms before the gas, 3×3 k-points and 540 eV", "whole_molecule": {"held_by": "1 bond between its O and the face's Ti and 1 hydrogen bond between its H and the face's N", "shortest_distances_Å": {"its O to the face's Ti": 2.18, "its H to the face's N": 1.58}, "its_most_stretched_bond": "O–H, by 9%", "bader_charge_of_the_bound_molecule_e": -0.14, "binding_energy_eV": {"r²SCAN+rVV10": -1.34, "rev-vdW-DF2": -1.14, "optB88-vdW": -1.27, "spread": "0.20 eV (15%)"}, "vibrations": "calculated", "desorption": {"log10_prefactor_per_second_at_250_C": 18.0, "log10_rate_constant_per_second": {"r²SCAN+rVV10": [2.4, 5.4, 7.4], "rev-vdW-DF2": [4.9, 7.4, 9.1], "optB88-vdW": [3.3, 6.2, 8.1], "spread": [2.5, 2.0, 1.7]}}}, "fastest_reaction_by_r²SCAN+rVV10_at_250_C": {"equation": "nPrCOOH → C₄H₇O₂* + H*, by O–H scission, with the H going to the face's N", "doubts": ["Some of these results are doubtful; see the notes after them."], "sort": "scission of its O–H bond at the face's N", "lengths_at_its_top_Å": {"O–H, parting": 1.13, "H–N, forming": 1.41}, "bader_charge_of_the_gas's_atoms_at_its_end_e": -0.41, "vibrations": "calculated", "notes_on_the_results": {"doubts": ["By r²SCAN+rVV10 at 250 °C its H could return within a second, so its rate holds only if that H is carried off."]}}}, "Si₃N₄": {"cell": "1.16 nm², 105 atoms before the gas, 1×1 k-points and 540 eV", "whole_molecule": {"held_by": "1 hydrogen bond between its H and the face's N and 2 hydrogen bonds between its O and the face's H", "shortest_distances_Å": {"its H to the face's N": 1.56, "its O to the face's H": 1.89}, "its_most_stretched_bond": "O–H, by 8%", "bader_charge_of_the_bound_molecule_e": -0.11, "binding_energy_eV": {"r²SCAN+rVV10": -1.13, "rev-vdW-DF2": -1.03, "optB88-vdW": -1.18, "HSE06-D3(BJ)": -1.19, "ωB97M-V": -1.08, "spread": "0.16 eV (14%)"}, "vibrations": "calculated", "desorption": {"log10_prefactor_per_second_at_250_C": 18.2, "log10_rate_constant_per_second": {"r²SCAN+rVV10": [5.6, 8.0, 9.6], "rev-vdW-DF2": [6.8, 9.0, 10.4], "optB88-vdW": [4.9, 7.5, 9.2], "HSE06-D3(BJ)": [4.8, 7.4, 9.1], "ωB97M-V": [6.1, 8.5, 10.0], "spread": [2.0, 1.6, 1.3]}}}, "fastest_reaction_by_r²SCAN+rVV10_at_250_C": {"equation": "NH₂* + nPrCOOH → C₄H₇O₂* + NH₃", "sort": "condensation of its O–H with the face's N–H group", "lengths_at_its_top_Å": {"O–H, parting": 2.08, "H–N, forming": 1.02, "Si–O, forming": 1.74}, "desorption_barrier_of_the_by_product_eV": {"r²SCAN+rVV10": 0.24, "rev-vdW-DF2": 0.18, "optB88-vdW": 0.22, "HSE06-D3(BJ)": 0.23, "ωB97M-V": 0.24, "spread": "0.06 eV (25%)"}, "vibrations": "calculated", "log10_prefactor_per_second_at_250_C": 13.1}, "other_reactions": [{"equation": "nPrCOOH → C₄H₇O₂* + H*, by O–H scission, opening one of the face's Si–N bonds", "notes_on_the_results": {"doubts": ["At 250 °C its product mostly falls back."]}}]}}, "inhibitor_layers": {"TiN(100)": {"form": "a layer of C₄H₇O₂ from nPrCOOH, held by O–Ti bonds (nPrCOOH → C₄H₇O₂* + ½ H₂)", "doubts": ["Some of these results are doubtful; see the notes after them."], "molecules_in_the_cell": 10, "molecules_per_nm2": 5.6, "height_Å": 6.8, "bonds_to_the_face": {"O–Ti": {"for_each_molecule": 2.0, "mean_Å": 2.05}}, "share_of_the_face_hidden_from_above": 0.98, "widest_opening_from_above_Å": 0.8, "widest_opening_with_one_missing_Å": 0.8, "energy_of_adding_the_first_eV": {"r²SCAN+rVV10": -2.63, "rev-vdW-DF2": -2.3, "optB88-vdW": -2.51, "spread": "0.33 eV (13%)"}, "loss_by_heat": {"equation": "C₄H₇O₂* → C₄H₇O* + O*", "doubts": ["An acid's layer on a metal may also decompose by C–H scission, which wasn't searched, and so may go far sooner than this.", "Some of these results are doubtful; see the notes after them."], "reaction_energy_eV": {"r²SCAN+rVV10": 2.12, "rev-vdW-DF2": 2.2, "optB88-vdW": 2.06, "spread": "0.14 eV (7%)"}, "vibrations": "calculated and estimated", "log10_rate_of_crossing_its_top_per_molecule_per_second": {"r²SCAN+rVV10": [-14.1, -8.8, -5.3], "rev-vdW-DF2": [-14.6, -9.3, -5.6], "optB88-vdW": [-13.3, -8.2, -4.8], "spread": [1.3, 1.1, 0.8]}, "notes_on_the_results": {"doubts": ["By r²SCAN+rVV10 at 250 °C its product mostly falls back, so its rate of crossing is an upper limit on its decomposing by this path.", "In C₄H₇O₂* → C₄H₇O* + O* nothing was followed to the gas. Its products lie where the path ended, which may be far above their lowest places. So the molecule may decompose nearly as fast as it crosses that top.", "The layer is crowded, in that its weakest molecule gains 0.4 eV less than a lone one in r²SCAN+rVV10. Any one molecule's loss can relieve that, so a fast loss may only thin the layer."]}}, "notes_on_the_results": {"doubts": ["The program warned of the cell with 1 molecule (density in vacuum).", "The program warned of the cell with 2 molecules (density in vacuum).", "The program warned of the cell with 3 molecules (density in vacuum).", "The program warned of the cell with 4 molecules (density in vacuum).", "The program warned of the cell with 6 molecules (density in vacuum).", "The program warned of the cell with 7 molecules (density in vacuum).", "The program warned of the cell with 8 molecules (density in vacuum).", "The program warned of the cell with 9 molecules (density in vacuum).", "The program warned of the cell with 10 molecules (density in vacuum).", "The program warned of the cell with 11 molecules (density in vacuum)."]}}, "Si₃N₄": {"form": "a layer of C₄H₇O₂ from nPrCOOH, held by O–Si bonds, in place of some of the face's NH₂ (nPrCOOH + NH₂* → C₄H₇O₂* + NH₃)", "molecules_in_the_cell": 5, "molecules_per_nm2": 4.3, "height_Å": 4.5, "bonds_to_the_face": {"O–Si": {"for_each_molecule": 1.0, "mean_Å": 1.67}}, "hydrogen_bonds": {"the face's N–H to its O": {"for_each_molecule": 0.6, "mean_Å": 2.08}}, "share_of_the_face_hidden_from_above": 0.94, "widest_opening_from_above_Å": 1.7, "widest_opening_with_one_missing_Å": 3.1, "face's_protons_left_in_the_cell": {"N–H": 5}, "energy_of_adding_the_first_eV": {"r²SCAN+rVV10": -0.9, "rev-vdW-DF2": -0.82, "optB88-vdW": -0.98, "HSE06-D3(BJ)": -0.88, "ωB97M-V": -0.96, "spread": "0.16 eV (18%)"}, "loss_by_heat": {"equation": "C₄H₇O₂* + H* → C₃H₈ + CO₂*", "doubts": ["Some of these results are doubtful; see the notes after them."], "reaction_energy_with_the_by_product_in_the_gas_eV": {"r²SCAN+rVV10": 0.63, "rev-vdW-DF2": 0.49, "optB88-vdW": 0.7, "HSE06-D3(BJ)": 0.58, "ωB97M-V": 0.76, "spread": "0.27 eV (43%)"}, "vibrations": "calculated", "log10_rate_per_molecule_per_second": {"r²SCAN+rVV10": [-28.3, -20.3, -14.9], "rev-vdW-DF2": [-25.9, -18.4, -13.3], "optB88-vdW": [-27.0, -19.3, -14.1], "HSE06-D3(BJ)": [-30.1, -21.8, -16.2], "ωB97M-V": [-33.0, -24.2, -18.1], "spread": [7.1, 5.8, 4.8]}, "notes_on_the_results": {"doubts": ["The layer is crowded, in that its weakest molecule gains 0.3 eV less than a lone one in r²SCAN+rVV10. Any one molecule's loss can relieve that, so a fast loss may only thin the layer."]}}, "loss_by_H₂": {"equation": "C₄H₇O₂* + H₂ → nPrCOOH + H*", "doubts": ["Some of these results are doubtful; see the notes after them."], "reaction_energy_with_the_by_product_in_the_gas_eV": {"r²SCAN+rVV10": 1.23, "rev-vdW-DF2": 1.07, "optB88-vdW": 1.37, "HSE06-D3(BJ)": 1.02, "ωB97M-V": 1.34, "spread": "0.35 eV (28%)"}, "vibrations": "calculated", "log10_rate_per_molecule_per_second": {"r²SCAN+rVV10": [-18.7, -14.5, -11.7], "rev-vdW-DF2": [-18.0, -13.9, -11.2], "optB88-vdW": [-19.2, -14.9, -12.0], "HSE06-D3(BJ)": [-18.1, -14.0, -11.3], "ωB97M-V": [-21.7, -17.0, -13.7], "spread": [3.7, 3.1, 2.5]}, "notes_on_the_results": {"doubts": ["The layer is crowded, in that its weakest molecule gains 0.3 eV less than a lone one in r²SCAN+rVV10. Any one molecule's loss can relieve that, so a fast loss may only thin the layer."]}}}}, "precursor_on_a_full_layer": {"TiN(100)": {"not_searched": ["The clean face's reaction Ru(tmm)(CO)₃ → C₇H₅O₃Ru* + H*, by C–H scission, with the H going to the face's N wasn't searched here.", "The clean face's reaction Ru(tmm)(CO)₃ → RuC₇H₆O₃*, with new covalent bonds wasn't searched here."], "whole_molecule": {"held_by": "no bond or hydrogen bond, going by distances", "shortest_distances_Å": {"its O to an inhibitor's H": 2.52}, "height_of_its_Ru_above_the_undisturbed_layer's_highest_heavy_atom_Å": 2.6, "bader_charge_of_the_bound_molecule_e": -0.01, "binding_energy_eV": {"r²SCAN+rVV10": -0.47, "rev-vdW-DF2": -0.37, "optB88-vdW": -0.61, "spread": "0.24 eV (51%)"}, "vibrations": "estimated", "desorption": {"log10_rate_constant_per_second": {"r²SCAN+rVV10": ["at once", "at once", "at once"], "rev-vdW-DF2": ["at once", "at once", "at once"], "optB88-vdW": [11.7, 12.8, "at once"]}}}}, "Si₃N₄": {"cell": "1.16 nm², with 155 atoms in the slab and its layer, 1×1 k-points and a cutoff of 540 eV", "not_searched": ["The clean face's reaction Ru(tmm)(CO)₃ → RuC₇H₆O₃(NH₂)*, with what it took from the face in brackets wasn't searched here."], "whole_molecule": {"held_by": "no bond or hydrogen bond, going by distances", "shortest_distances_Å": {"its H to an inhibitor's H": 2.02}, "height_of_its_Ru_above_the_undisturbed_layer's_highest_heavy_atom_Å": 0.9, "bader_charge_of_the_bound_molecule_e": 0.0, "binding_energy_eV": {"r²SCAN+rVV10": -0.56, "rev-vdW-DF2": -0.51, "optB88-vdW": -0.77, "HSE06-D3(BJ)": -0.63, "ωB97M-V": -0.62, "spread": "0.26 eV (46%)"}, "vibrations": "estimated", "desorption": {"log10_rate_constant_per_second": {"r²SCAN+rVV10": [12.2, "at once", "at once"], "rev-vdW-DF2": [12.8, "at once", "at once"], "optB88-vdW": [9.7, 11.2, 12.2], "HSE06-D3(BJ)": [11.4, 12.6, "at once"], "ωB97M-V": [11.5, 12.7, "at once"], "spread": [3.1, null, null]}}}, "fastest_reaction_by_r²SCAN+rVV10_at_250_C": {"equation": "[C₄H₇O₂]* + Ru(tmm)(CO)₃ → [C₄H₇O₂]Ru(tmm)(CO)₂* + CO, where the inhibitor's group is in square brackets", "sort": "an attack at a lone pair of the inhibitor's O", "lengths_at_its_top_Å": {"Ru–C, parting": 2.94, "Ru–O, forming": 2.71}, "reaction_energy_with_the_by_product_in_the_gas_eV": {"r²SCAN+rVV10": 1.48, "rev-vdW-DF2": 1.63, "optB88-vdW": 1.33, "HSE06-D3(BJ)": 1.53, "ωB97M-V": 1.15, "spread": "0.48 eV (32%)"}, "desorption_barrier_of_the_by_product_eV": "The products lie under 0.1 eV higher apart than where the path ended, which may be a strained state.", "vibrations": "estimated", "log10_prefactor_per_second_at_250_C": 12.6}}}, "precursor_on_a_layer_with_one_molecule_missing": {"TiN(100)": {"not_searched": ["The clean face's reaction Ru(tmm)(CO)₃ → C₇H₅O₃Ru* + H*, by C–H scission, with the H going to the face's N wasn't searched here.", "The clean face's reaction Ru(tmm)(CO)₃ → RuC₇H₆O₃*, with new covalent bonds wasn't searched here."], "whole_molecule": {"held_by": "no bond or hydrogen bond, going by distances", "shortest_distances_Å": {"its O to an inhibitor's H": 2.65}, "height_of_its_Ru_above_the_undisturbed_layer's_highest_heavy_atom_Å": 2.6, "bader_charge_of_the_bound_molecule_e": -0.01, "binding_energy_eV": {"r²SCAN+rVV10": -0.39, "rev-vdW-DF2": -0.33, "optB88-vdW": -0.54, "spread": "0.21 eV (54%)"}, "vibrations": "estimated", "desorption": {"log10_rate_constant_per_second": {"r²SCAN+rVV10": ["at once", "at once", "at once"], "rev-vdW-DF2": ["at once", "at once", "at once"], "optB88-vdW": [12.4, "at once", "at once"]}}}}, "Si₃N₄": {"cell": "1.16 nm², with 145 atoms in the slab and its layer, 1×1 k-points and a cutoff of 540 eV", "not_searched": ["The clean face's reaction Ru(tmm)(CO)₃ → RuC₇H₆O₃(NH₂)*, with what it took from the face in brackets wasn't searched here."], "whole_molecule": {"held_by": "no bond or hydrogen bond, going by distances", "shortest_distances_Å": {"its H to an inhibitor's O": 2.49}, "height_of_its_Ru_above_the_undisturbed_layer's_highest_heavy_atom_Å": 1.0, "bader_charge_of_the_bound_molecule_e": 0.0, "binding_energy_eV": {"r²SCAN+rVV10": -0.6, "rev-vdW-DF2": -0.54, "optB88-vdW": -0.77, "HSE06-D3(BJ)": -0.61, "ωB97M-V": -0.66, "spread": "0.23 eV (38%)"}, "vibrations": "estimated", "desorption": {"log10_prefactor_per_second_at_250_C": 17.6, "log10_rate_constant_per_second": {"r²SCAN+rVV10": [11.7, 12.8, "at once"], "rev-vdW-DF2": [12.4, "at once", "at once"], "optB88-vdW": [9.7, 11.2, 12.2], "HSE06-D3(BJ)": [11.6, 12.8, "at once"], "ωB97M-V": [11.0, 12.3, "at once"], "spread": [2.7, null, null]}}}, "fastest_reaction_by_r²SCAN+rVV10_at_250_C": {"equation": "[C₄H₇O₂]* + Ru(tmm)(CO)₃ → [C₄H₇O₂]Ru(tmm)(CO)₂* + CO, where the inhibitor's group is in square brackets", "doubts": ["Some of these results are doubtful; see the notes after them."], "sort": "an attack at a lone pair of the inhibitor's O", "lengths_at_its_top_Å": {"Ru–C, parting": 2.74, "Ru–O, forming": 2.79}, "reaction_energy_with_the_by_product_in_the_gas_eV": {"r²SCAN+rVV10": 1.34, "rev-vdW-DF2": 1.41, "optB88-vdW": 1.13, "HSE06-D3(BJ)": 1.34, "ωB97M-V": 1.01, "spread": "0.40 eV (30%)"}, "desorption_barrier_of_the_by_product_eV": "The products lie under 0.1 eV higher apart than where the path ended, which may be a strained state.", "vibrations": "estimated", "log10_prefactor_per_second_at_250_C": 12.5, "notes_on_the_results": {"doubts": ["Its saddle wasn't followed down to the reactants and the products."]}}, "other_reactions": [{"equation": "Ru(tmm)(CO)₃ → Ru(tmm)(CO)₂* + CO", "r²SCAN+rVV10": {"reaction_energy_with_the_by_product_in_the_gas_eV": 0.98}}, {"equation": "N–H* + Ru(tmm)(CO)₃ → N–Ru(CO)₃(tmm·H)*", "r²SCAN+rVV10": {"reaction_energy_eV": 1.3}, "notes_on_the_results": {"doubts": ["It rises to its products, with no saddle.", "At 250 °C its product mostly falls back."]}}]}}, "comparison": {"about": "These are calculated steps on ideal slabs, and no forecast of whether or where a film grows, even where the methods agree. A rule that we built on such steps called 22 of 50 published cases of selective deposition rightly (44%), where always saying “no selectivity” gets 25. What follows comes from the same states as the rates above. The precursor's uptake is how often an empty site gains it for at least a second. Where the bound molecule stays that long, every collision is assumed to count, less any that a calculated saddle before that state turns back. Otherwise it's the collisions times the chance of its likeliest reaction that leaves its central atom there. It has a range where a product can fall back or carry that atom off, or where the whole molecule, if it ignored its neighbours, would fill most sites but leaves within a second, as the further step that uses that state up takes a second or no time. Where r²SCAN+rVV10 has a by-product leave within that second, its calculated exit is the further step, and gives no range. By our own criterion the inhibitor stays where a lone molecule takes the layer's form within 100 s at 100 Pa, and then can't return to the gas within a second. A form that loses an H to a metal, or an acidic one to a bare metallic nitride's N or a metal's adsorbed O (whose hop to the metal is assumed), stays instead unless it's over 0.2 eV uphill in free energy, with that H adsorbed or gone as H₂ at 0.1 Pa, and always where we lack the H's energy. The layer is then taken to be complete, unless heat removes one of its molecules, or takes one over the top of a scission on a metal (other than a β hydrogen's), within a second, which may only thin it, and the precursor then has no rate. Nor has it where a form that wouldn't last crosses such a top, or loses one of two fragments other than H, sooner than it returns to the gas. Otherwise, where no form stays the surface is taken to be clean, though a few molecules may still break there, and where only another form does, whose layer wasn't calculated, the precursor has no rate. A layer is full by our own cut-off on what a further molecule gains, and a missing molecule's site is as it was before the inhibitor came. Further bonds, cross-links and reactions of a molecule's leftover ligands are left out, and only a few sorts of loss were searched. A form that has given off a by-product is assumed not to return, though on a hydroxylated oxide it might, by taking a neighbouring OH's proton.", "the_inhibitor's_fate": {"TiN(100)": {"note": "These leave out a possible way of decomposing, which wasn't searched.", "r²SCAN+rVV10": ["stays", "stays", "stays"], "rev-vdW-DF2": ["stays", "stays", "stays"], "optB88-vdW": ["stays", "stays", "stays"]}, "Si₃N₄": {"r²SCAN+rVV10": ["stays", "stays", "stays"], "rev-vdW-DF2": ["stays", "stays", "stays"], "optB88-vdW": ["stays", "stays", "stays"], "HSE06-D3(BJ)": ["stays", "stays", "stays"], "ωB97M-V": ["stays", "stays", "stays"]}}, "log10_of_the_precursor's_uptake_on_TiN(100)_over_that_on_Si₃N₄": {"without the inhibitor": {"r²SCAN+rVV10": ["9.8 to 14.6", "7.6 to 13.8", "4.3 to 12.1"], "rev-vdW-DF2": ["6.8 to 14.6", "3.6 to 12.0", "0.9 to 9.7"], "optB88-vdW": ["6.6 to 12.8", "3.6 to 11.2", "0.9 to 9.0"], "spread": [3.2, 4.0, 3.4]}}, "at_250_C": {"the inhibitor": "By r²SCAN+rVV10, on TiN(100) the inhibitor stays, and on Si₃N₄ it stays. On TiN(100) the layer's form lasts only if the H that it loses is carried off. On TiN(100) the layer may decompose far sooner than calculated, by a scission that wasn't searched. On TiN(100) no rate is given for the layer's loss by H₂.", "without the inhibitor": "By r²SCAN+rVV10, on TiN(100) the precursor is taken up by reacting (Ru(tmm)(CO)₃ → Ru(tmm)(CO)₂* + CO*), at about 10^3 s⁻¹, or at about 10^4 s⁻¹ if the product of another path (Ru(tmm)(CO)₃ → RuC₇H₆O₃*, with new covalent bonds), which can fall back, is used up at once. On Si₃N₄ the precursor is taken up by reacting (Ru(tmm)(CO)₃ → Ru(tmm)(CO)₂* + CO), at about 10^-10 s⁻¹, or at about 10^-5 s⁻¹ if the product of another path (N–H* + Ru(tmm)(CO)₃ → N–Ru(CO)₃(tmm·H)*), which can fall back, is used up at once. Its calculated uptake is at least tenfold faster on TiN(100) by all 3 methods."}}, "run_times": {"about": "Measured hours of all the calculations that this pair draws on, most of which other records share. A card is a GPU.", "programs": ["dft", "dft", "PET-MAD-S 1.6.0", "simple-dftd3 1.7"], "r²SCAN+rVV10": {"core_hours": 2979.42}, "rev-vdW-DF2": {"core_hours": 255.2}, "optB88-vdW": {"core_hours": 254.96}, "HSE06-D3(BJ)": {"core_hours": 42.04, "card_hours": 0.12}, "ωB97M-V": {"core_hours": 133.38, "card_hours": 0.19}, "searches, and other runs": {"core_hours": 1200.16, "card_hours": 0.33}}}